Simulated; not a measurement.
{"formula": "CsBr2F11", "space_group": "I4/mcm", "property": "band gap", "method": {"name": "HSE06, without phonons or spin–orbit coupling, but for the values that name the coupling", "program": "dft"}, "notes": ["Coordinates of k are in the reciprocal axes of the conventional cell."], "values": {"band_gap_eV": 4.44, "gap_type": "direct", "valence_top_at": "zone-boundary point k = (0, 0, 1)", "conduction_bottom_at": "zone-boundary point k = (0, 0, 1)", "least_direct_gap_eV": 4.44, "band_gap_with_spin_orbit_eV": 4.4}, "structure": {"cell": {"a": 9.772, "c": 12.604}, "sites": [["Cs", "4a", 0, 0, 0.25], ["Br", "8h", 0.1581, 0.6581, 0], ["F", "4d", 0, 0.5, 0], ["F", "8h", 0.2845, 0.7845, 0], ["F", "32m", 0.0728, 0.2392, 0.3968]], "relaxed_in": "r²SCAN", "starting_structure": "a calculated one from the Alexandria database"}, "ground_state": {"method": "r²SCAN", "program": "dft", "energy_above_hull_meV_per_atom": 15, "band_gap_eV": 3.52, "magnetic_order": "none"}, "notes_on_the_results": {"notes": ["The valence bands are as high at a point near k = (0.67, 0, 0), to within 0.01 eV.", "The gap with spin–orbit coupling is HSE06's, less the 0.04 eV that the coupling takes from the gap in r²SCAN on this structure.", "The remaining notes are on the crystal's structure and ground state.", "The crystal's relaxation began in space group Ibam with 28 atoms in the primitive cell, and ended within 0.03 Å of the higher symmetry of space group I4/mcm."], "on_the_method": {"known_error": "In our tests on ten ionic halides to which it gave 4 to 6 eV, HSE06 was 1.1 to 2.6 eV narrower than the measured band gap."}}, "run_times": {"this_property": ["HSE06 single point with band energies (28 atoms, 2×2×2 k-mesh, bands at 3 k-points): 28 s on 16 vCPUs (Intel Xeon).", "r²SCAN+SOC single point with band energies (28 atoms, 16 k-points, with a search for the band edges over many further k-points): 37 s on 16 vCPUs (Intel Xeon).", "Together these used 17 vCPU-minutes.", "Of these, the runs added for a study of the band edges with spin–orbit coupling (methods run: r²SCAN+SOC) used 9.9 vCPU-minutes.", "A calculation may also rest on runs that weren't added for it."]}}